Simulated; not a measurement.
{"material": "amorphous Hf₀.₆Mg₀.₄O₁.₆ on monolayer MoTe₂", "family": "amorphous insulators on monolayer channels", "design": {"channel": "MoTe2", "host": "Hf", "guest": "Mg", "share": 0.4, "nitrogen": 0}, "what": "one periodic stack of amorphous Hf₀.₆Mg₀.₄O₁.₆ and monolayer MoTe₂, with two interfaces", "formula": "Hf34Mg23Mo12H8O95Te24", "method": "A stack is periodic, with one perfect trigonal prismatic sheet of 12 formula units between the two faces of a film of the insulator. The film was melted and quenched alone by the learned potential PET-MAD, with every mass set to 25 u, and four hydrogens on each face, which extra anions balance (two H₂O in an oxide). Restraints kept it within 21 Å, the anions apart, and each hydrogen on an anion near its face. That potential, with D3's dispersion, laid the sheet on the film and set the stack's height. Then r²SCAN+rVV10 relaxed its atoms for up to about eight steps at Γ, and r²SCAN at one other k-point lined up the sheet and the film's middle by the potentials at their atoms. The insulator's edges are medians over 6 cells of the glass alone, which PET-MAD quenched and r²SCAN relaxed. They are from PBE0 with 1/ε∞ of exact exchange, in one snapshot of PET-MAD's zero-point and 300 K vibrations. The sheet is cut from the 2H crystal, as r²SCAN+rVV10 relaxes that. Its edges are the free sheet's in HSE06, each moved as spin–orbit coupling moves r²SCAN's. The code is our DFT code, but for the crystal, the spin–orbit shifts and the glass's ε∞, which are VASP's.", "check_against_measurements": {"summary": "This method failed its check, against 20 barriers for holes by photoemission on MoS₂ and WS₂ of one or more layers. A change of insulator was 1.31 eV off (root mean square), where 0.5 was allowed and predicting no change gives 1.28. The values were 1.0 eV off, and the worst, one each of TiO₂ and ZnO, 2.5 eV. Three changes of channel on silica were 0.95 eV off, against 0.57. Six conduction edges by internal photoemission were from 0.4 eV too low to 1.4 eV too high. These figures are from before hydrogen was tethered to the anions in the melt. The channel's gap, which the barrier for electrons subtracts, is unchecked, as are the density, the permittivity and the bonds.", "properties": {}}, "caveats": ["The barriers rest on the dipoles of the film's faces, which the potential and the assumed amount of hydrogen set, and the standard errors leave that out. The potential feels no long-range field, and nothing keeps a film unpolarised. So a stack's barriers are for the film's middle, between faces whose own can differ by 2 eV. An insulator that is grown on a sheet may meet it quite differently, and its screening of the sheet's gap isn't included.", "A stack has a gap if r²SCAN gives it over 0.3 eV at its one k-point. The others are averaged in, and the mean is unsound if they are the majority.", "By our own rule, a cell is partly crystallised if its cations' strongest Bragg peak is over half a perfect crystal's. Glassy ones have 0.15 to 0.4 of it, and some lie between.", "The hybrid's gaps of these glasses can miss those of real films by about 2 eV either way. Silica's is 9.9 eV against a measured 8.9 (Afanas'ev and Stesmans, 2000).", "The quick quench leaves defects in some films, such as molecules of water, or silicon with under four anions."], "this_stack": {"electron_barrier_ev": 1.972, "hole_barrier_ev": 2.892, "r2scan_gap_at_one_k_point_ev": 1.51}, "mean_of_all_stacks": {"electron_barrier_ev": 2.439, "hole_barrier_ev": 2.426, "percent_with_a_gap": 100.0}, "partly_crystallised": false, "strongest_bragg_peak_of_the_cations": 0.19, "closest_pair_across_without_hydrogen": {"atoms": "Te–O", "angstrom": 3.09}, "hydrogens_on_no_anion": 0, "quench_ps": 15.0, "structure_from_learned_potential": {"lattice_angstrom": [[12.271, 0.0, 0.0], [-6.135, 10.627, 0.0], [0.0, 0.0, 25.276]], "sites_fractional": [["Mo", 0.1681, 0.6913, 0.0771], ["Te", 0.8373, 0.361, 0.0043], ["Te", 0.8336, 0.3586, 0.1475], ["Mo", 0.3347, 0.0268, 0.0766], ["Te", 0.0011, 0.6943, 0.0076], ["Te", 0.0007, 0.692, 0.1477], ["Mo", 0.1671, 0.1919, 0.0768], ["Te", 0.8374, 0.861, 0.0041], ["Te", 0.8329, 0.8578, 0.1462], ["Mo", 0.3338, 0.5251, 0.0758], ["Te", 0.0015, 0.1932, 0.0056], ["Te", 0.9995, 0.1909, 0.1479], ["Mo", 0.5007, 0.8584, 0.0749], ["Te", 0.1669, 0.525, 0.0056], ["Te", 0.1691, 0.5254, 0.1481], ["Mo", 0.5017, 0.3593, 0.076], ["Te", 0.1681, 0.0262, 0.0057], ["Te", 0.1686, 0.0268, 0.1481], ["Mo", 0.6706, 0.6918, 0.0736], ["Te", 0.3334, 0.358, 0.0053], ["Te", 0.3348, 0.3593, 0.1472], ["Mo", 0.8344, 0.026, 0.0755], ["Te", 0.5005, 0.6909, 0.004], ["Te", 0.5051, 0.6917, 0.1439], ["Mo", 0.6684, 0.1958, 0.0746], ["Te", 0.3325, 0.8581, 0.0052], ["Te", 0.3356, 0.8595, 0.1467], ["Mo", 0.8338, 0.5245, 0.0765], ["Te", 0.4996, 0.1921, 0.0045], ["Te", 0.503, 0.1943, 0.1474], ["Mo", 0.0024, 0.8617, 0.0771], ["Te", 0.6685, 0.523, 0.0039], ["Te", 0.6677, 0.5269, 0.1468], ["Mo", 0.0013, 0.3593, 0.0771], ["Te", 0.6678, 0.0262, 0.0043], ["Te", 0.6666, 0.029, 0.1441], ["O", 0.5879, 0.5858, 0.6029], ["O", 0.8309, 0.9333, 0.436], ["Hf", 0.4181, 0.8515, 0.5244], ["O", 0.6164, 0.3923, 0.4327], ["O", 0.2485, 0.3872, 0.49], ["O", 0.4992, 0.3414, 0.5353], ["Mg", 0.6423, 0.3127, 0.2887], ["Hf", 0.6525, 0.5535, 0.4591], ["Hf", 0.6734, 0.9892, 0.6007], ["O", 0.1754, 0.4642, 0.409], ["O", 0.7214, 0.4587, 0.6888], ["O", 0.5083, 0.5809, 0.4808], ["O", 0.2618, 0.5292, 0.6116], ["Hf", 0.0687, 0.5445, 0.7163], ["O", 0.3326, 0.0735, 0.5914], ["O", 0.264, 0.6869, 0.7001], ["O", 0.5382, 0.8108, 0.5665], ["O", 0.0389, 0.6663, 0.6725], ["O", 0.6788, 0.9128, 0.2471], ["Hf", 0.716, 0.0207, 0.43], ["O", 0.2401, 0.8574, 0.7983], ["O", 0.6498, 0.9028, 0.3676], ["O", 0.9809, 0.6509, 0.3479], ["O", 0.8301, 0.5818, 0.4786], ["Hf", 0.5947, 0.2634, 0.6931], ["O", 0.7984, 0.177, 0.5949], ["O", 0.6433, 0.3175, 0.7728], ["O", 0.5265, 0.9113, 0.4547], ["Hf", 0.5354, 0.6453, 0.7437], ["Hf", 0.0769, 0.2982, 0.449], ["Mg", 0.3973, 0.7217, 0.6392], ["O", 0.4717, 0.9175, 0.3082], ["O", 0.9482, 0.4235, 0.6609], ["Mg", 0.1751, 0.7011, 0.4703], ["Hf", 0.8553, 0.9405, 0.516], ["O", 0.9176, 0.2504, 0.7482], ["O", 0.21, 0.2242, 0.7127], ["O", 0.8785, 0.2116, 0.4297], ["O", 0.9987, 0.116, 0.4981], ["Mg", 0.6079, 0.573, 0.3352], ["O", 0.747, 0.7324, 0.519], ["O", 0.5508, 0.7322, 0.6741], ["Hf", 0.3017, 0.0484, 0.3343], ["O", 0.2088, 0.6404, 0.2986], ["O", 0.6561, 0.1172, 0.3837], ["Hf", 0.8818, 0.2385, 0.6659], ["Hf", 0.3617, 0.5487, 0.4311], ["O", 0.7415, 0.02, 0.5126], ["Mg", 0.2451, 0.494, 0.8007], ["O", 0.3807, 0.2134, 0.3952], ["O", 0.73, 0.6441, 0.3938], ["O", 0.9934, 0.8871, 0.5025], ["O", 0.3192, 0.4302, 0.29], ["O", 0.8754, 0.5351, 0.569], ["Hf", 0.0767, 0.2492, 0.7699], ["O", 0.3161, 0.3166, 0.6041], ["O", 0.6047, 0.2972, 0.6129], ["Mg", 0.8474, 0.8452, 0.764], ["O", 0.8508, 0.6936, 0.7899], ["O", 0.2429, 0.7469, 0.3996], ["Hf", 0.9948, 0.4712, 0.8403], ["Mg", 0.5692, 0.6789, 0.5435], ["O", 0.8282, 0.3273, 0.8553], ["O", 0.4785, 0.1859, 0.3149], ["Mg", 0.8558, 0.2052, 0.5215], ["Hf", 0.8402, 0.2638, 0.3502], ["O", 0.3851, 0.1762, 0.7845], ["O", 0.5597, 0.4189, 0.2984], ["O", 0.459, 0.9255, 0.7546], ["O", 0.4289, 0.0952, 0.686], ["Hf", 0.8909, 0.7007, 0.5445], ["Hf", 0.3894, 0.324, 0.3321], ["Mg", 0.142, 0.6978, 0.6028], ["Mg", 0.0537, 0.8291, 0.3399], ["Mg", 0.3184, 0.0341, 0.4496], ["O", 0.7184, 0.1976, 0.283], ["O", 0.4043, 0.6542, 0.7927], ["O", 0.7389, 0.3589, 0.3593], ["Mg", 0.0313, 0.1091, 0.3268], ["O", 0.7856, 0.0327, 0.6749], ["Mg", 0.8668, 0.5347, 0.6439], ["Hf", 0.5092, 0.4014, 0.6099], ["Mg", 0.3141, 0.28, 0.519], ["O", 0.4416, 0.473, 0.3822], ["O", 0.4487, 0.308, 0.6832], ["Hf", 0.733, 0.5302, 0.7621], ["Mg", 0.3433, 0.6009, 0.3006], ["O", 0.388, 0.4811, 0.707], ["O", 0.8613, 0.1119, 0.325], ["Mg", 0.4212, 0.986, 0.6274], ["Hf", 0.6624, 0.0169, 0.3033], ["O", 0.9139, 0.4826, 0.7693], ["O", 0.0484, 0.5903, 0.8988], ["O", 0.6717, 0.8334, 0.7634], ["Hf", 0.9279, 0.4728, 0.5064], ["O", 0.9963, 0.4081, 0.3334], ["O", 0.2688, 0.8876, 0.5021], ["O", 0.0396, 0.2305, 0.6497], ["O", 0.3244, 0.8102, 0.5969], ["O", 0.2182, 0.0997, 0.49], ["Hf", 0.7668, 0.251, 0.7856], ["Mg", 0.8397, 0.5399, 0.3942], ["Hf", 0.385, 0.3381, 0.7569], ["O", 0.0025, 0.547, 0.4366], ["O", 0.0747, 0.3644, 0.8298], ["Hf", 0.1739, 0.9723, 0.5499], ["Mg", 0.3327, 0.0043, 0.7506], ["O", 0.5412, 0.0394, 0.5621], ["O", 0.6961, 0.7321, 0.3026], ["Mg", 0.0287, 0.829, 0.6648], ["O", 0.8, 0.9134, 0.5949], ["Hf", 0.4281, 0.8521, 0.3841], ["O", 0.5494, 0.4917, 0.7825], ["O", 0.9569, 0.0562, 0.7852], ["O", 0.403, 0.0084, 0.389], ["Mg", 0.9538, 0.034, 0.6477], ["O", 0.2259, 0.1588, 0.3089], ["O", 0.8406, 0.6912, 0.6204], ["O", 0.1034, 0.6027, 0.5363], ["O", 0.968, 0.9328, 0.3559], ["O", 0.7062, 0.1906, 0.7024], ["Mg", 0.1998, 0.5083, 0.5373], ["Hf", 0.555, 0.2208, 0.3978], ["O", 0.4976, 0.1474, 0.4717], ["O", 0.3299, 0.6704, 0.4917], ["O", 0.095, 0.1792, 0.3986], ["Hf", 0.5864, 0.2219, 0.5376], ["O", 0.8969, 0.8746, 0.6882], ["Mg", 0.7794, 0.831, 0.3666], ["O", 0.76, 0.2993, 0.5096], ["O", 0.0667, 0.7999, 0.5817], ["Hf", 0.7285, 0.7488, 0.6495], ["Hf", 0.6375, 0.966, 0.7314], ["Hf", 0.3223, 0.7554, 0.7709], ["O", 0.0156, 0.3637, 0.5134], ["O", 0.1491, 0.4224, 0.724], ["O", 0.5457, 0.9436, 0.6573], ["O", 0.4131, 0.6769, 0.3733], ["O", 0.4096, 0.7229, 0.2427], ["Mg", 0.3073, 0.8062, 0.2681], ["Hf", 0.0993, 0.5844, 0.3598], ["Hf", 0.2283, 0.3852, 0.6577], ["O", 0.6955, 0.0723, 0.7957], ["O", 0.1543, 0.5964, 0.7934], ["Hf", 0.2697, 0.1217, 0.6597], ["O", 0.1055, 0.0343, 0.6117], ["O", 0.6923, 0.6462, 0.7142], ["O", 0.2108, 0.8926, 0.2932], ["O", 0.1868, 0.9657, 0.7002], ["O", 0.2581, 0.3408, 0.8031], ["Hf", 0.052, 0.0149, 0.4314], ["O", 0.1685, 0.963, 0.3978], ["H", 0.4981, 0.781, 0.24], ["H", 0.2858, 0.3956, 0.2556], ["H", 0.7585, 0.9325, 0.2308], ["H", 0.6717, 0.7729, 0.277], ["H", 0.0311, 0.6526, 0.9123], ["H", 0.4671, 0.2051, 0.8006], ["H", 0.1519, 0.8175, 0.8061], ["H", 0.8803, 0.0541, 0.797]]}, "structure_after_r2scan": {"lattice_angstrom": [[12.271, 0.0, 0.0], [-6.135, 10.627, 0.0], [0.0, 0.0, 25.276]], "sites_fractional": [["Mo", 0.2275, 0.7375, 0.0755], ["Te", 0.8904, 0.4047, 0.0027], ["Te", 0.8923, 0.4055, 0.1463], ["Mo", 0.3905, 0.0721, 0.0761], ["Te", 0.0602, 0.742, 0.0064], ["Te", 0.0586, 0.7383, 0.1458], ["Mo", 0.2275, 0.2386, 0.0748], ["Te", 0.8949, 0.9071, 0.003], ["Te", 0.891, 0.9061, 0.1458], ["Mo", 0.3892, 0.5696, 0.0737], ["Te", 0.0599, 0.2392, 0.0034], ["Te", 0.0588, 0.2394, 0.1449], ["Mo", 0.5601, 0.9071, 0.0746], ["Te", 0.2249, 0.5725, 0.0025], ["Te", 0.2239, 0.5683, 0.1458], ["Mo", 0.5594, 0.4081, 0.0748], ["Te", 0.2266, 0.0726, 0.0038], ["Te", 0.2263, 0.0743, 0.1479], ["Mo", 0.729, 0.7383, 0.0733], ["Te", 0.3921, 0.4047, 0.0029], ["Te", 0.3924, 0.4067, 0.1461], ["Mo", 0.8913, 0.072, 0.0739], ["Te", 0.5593, 0.7389, 0.0034], ["Te", 0.5596, 0.7353, 0.1427], ["Mo", 0.7265, 0.2405, 0.0743], ["Te", 0.3921, 0.9063, 0.0044], ["Te", 0.3932, 0.9054, 0.1465], ["Mo", 0.8904, 0.5699, 0.0746], ["Te", 0.5572, 0.2387, 0.0043], ["Te", 0.5607, 0.2418, 0.1461], ["Mo", 0.0608, 0.9101, 0.076], ["Te", 0.7262, 0.5709, 0.0024], ["Te", 0.7265, 0.5731, 0.1461], ["Mo", 0.0577, 0.4066, 0.0738], ["Te", 0.7254, 0.0733, 0.0027], ["Te", 0.7268, 0.0759, 0.1445], ["O", 0.5743, 0.5736, 0.6032], ["O", 0.8171, 0.9222, 0.4363], ["Hf", 0.4045, 0.8406, 0.5242], ["O", 0.6054, 0.3844, 0.4335], ["O", 0.2357, 0.3768, 0.4899], ["O", 0.4848, 0.3293, 0.536], ["Mg", 0.629, 0.3033, 0.2887], ["Hf", 0.6418, 0.547, 0.4587], ["Hf", 0.6606, 0.978, 0.6007], ["O", 0.1611, 0.454, 0.4094], ["O", 0.7118, 0.4475, 0.6899], ["O", 0.4955, 0.5712, 0.4804], ["O", 0.2462, 0.5185, 0.6123], ["Hf", 0.0551, 0.5327, 0.717], ["O", 0.321, 0.0642, 0.5919], ["O", 0.2511, 0.6763, 0.7011], ["O", 0.525, 0.8, 0.5665], ["O", 0.0251, 0.6538, 0.6729], ["O", 0.6679, 0.9092, 0.245], ["Hf", 0.7015, 0.01, 0.4302], ["O", 0.2287, 0.8471, 0.7998], ["O", 0.6355, 0.8929, 0.3679], ["O", 0.968, 0.6397, 0.3474], ["O", 0.8196, 0.5744, 0.4784], ["Hf", 0.5821, 0.2525, 0.6934], ["O", 0.7871, 0.1656, 0.595], ["O", 0.6284, 0.3053, 0.7732], ["O", 0.5116, 0.9008, 0.4546], ["Hf", 0.522, 0.6333, 0.7442], ["Hf", 0.0637, 0.288, 0.4494], ["Mg", 0.386, 0.7144, 0.6398], ["O", 0.4577, 0.9063, 0.3079], ["O", 0.9368, 0.4118, 0.6611], ["Mg", 0.1607, 0.6906, 0.4705], ["Hf", 0.8417, 0.9303, 0.5161], ["O", 0.9052, 0.2407, 0.7485], ["O", 0.1989, 0.2141, 0.7135], ["O", 0.8658, 0.2018, 0.4305], ["O", 0.985, 0.1053, 0.4991], ["Mg", 0.5938, 0.5657, 0.3341], ["O", 0.7335, 0.7213, 0.5192], ["O", 0.5383, 0.7224, 0.6749], ["Hf", 0.2895, 0.038, 0.3343], ["O", 0.1978, 0.6328, 0.2988], ["O", 0.6432, 0.1081, 0.3846], ["Hf", 0.8684, 0.2263, 0.6663], ["Hf", 0.348, 0.5382, 0.4311], ["O", 0.7272, 0.0082, 0.513], ["Mg", 0.2317, 0.4829, 0.8027], ["O", 0.3682, 0.204, 0.3959], ["O", 0.7157, 0.6362, 0.393], ["O", 0.9809, 0.8771, 0.5033], ["O", 0.2986, 0.416, 0.2919], ["O", 0.8601, 0.5236, 0.5688], ["Hf", 0.0647, 0.2395, 0.7695], ["O", 0.3022, 0.3053, 0.6054], ["O", 0.5929, 0.2876, 0.6136], ["Mg", 0.8369, 0.8378, 0.7654], ["O", 0.836, 0.6819, 0.79], ["O", 0.229, 0.736, 0.4002], ["Hf", 0.9814, 0.4597, 0.8412], ["Mg", 0.5553, 0.6669, 0.5438], ["O", 0.8153, 0.3146, 0.8556], ["O", 0.4658, 0.1769, 0.3156], ["Mg", 0.843, 0.1943, 0.521], ["Hf", 0.8269, 0.2536, 0.3505], ["O", 0.3705, 0.1645, 0.7852], ["O", 0.5461, 0.4097, 0.2987], ["O", 0.4464, 0.9119, 0.7551], ["O", 0.4169, 0.084, 0.6867], ["Hf", 0.8784, 0.6911, 0.5447], ["Hf", 0.3758, 0.3138, 0.3325], ["Mg", 0.1294, 0.687, 0.6031], ["Mg", 0.0412, 0.8183, 0.3394], ["Mg", 0.3058, 0.025, 0.4497], ["O", 0.7053, 0.188, 0.2836], ["O", 0.3909, 0.6421, 0.7927], ["O", 0.7269, 0.3495, 0.3599], ["Mg", 0.0183, 0.098, 0.3275], ["O", 0.7727, 0.0208, 0.6755], ["Mg", 0.8542, 0.5226, 0.6436], ["Hf", 0.4954, 0.3896, 0.6101], ["Mg", 0.3007, 0.2693, 0.5187], ["O", 0.4279, 0.4632, 0.3821], ["O", 0.4372, 0.298, 0.6841], ["Hf", 0.7179, 0.5188, 0.7626], ["Mg", 0.331, 0.5914, 0.2993], ["O", 0.375, 0.47, 0.7071], ["O", 0.8463, 0.0999, 0.3267], ["Mg", 0.4088, 0.9756, 0.6275], ["Hf", 0.6491, 0.0076, 0.3032], ["O", 0.9009, 0.4688, 0.77], ["O", 0.0339, 0.5764, 0.9008], ["O", 0.6592, 0.8208, 0.7638], ["Hf", 0.9137, 0.462, 0.5063], ["O", 0.9836, 0.3967, 0.3333], ["O", 0.2557, 0.8782, 0.5029], ["O", 0.0271, 0.2186, 0.6528], ["O", 0.3114, 0.7999, 0.5973], ["O", 0.2048, 0.0893, 0.4905], ["Hf", 0.754, 0.2401, 0.786], ["Mg", 0.8271, 0.529, 0.3939], ["Hf", 0.372, 0.3274, 0.7578], ["O", 0.9881, 0.5347, 0.4362], ["O", 0.0611, 0.3531, 0.8303], ["Hf", 0.1619, 0.9624, 0.5502], ["Mg", 0.3205, 0.9925, 0.7514], ["O", 0.5284, 0.0289, 0.5623], ["O", 0.6823, 0.7252, 0.3016], ["Mg", 0.0155, 0.817, 0.6651], ["O", 0.7874, 0.9023, 0.5954], ["Hf", 0.4138, 0.8414, 0.3837], ["O", 0.5354, 0.481, 0.7836], ["O", 0.9436, 0.0447, 0.7848], ["O", 0.3899, 0.9981, 0.3894], ["Mg", 0.9414, 0.0222, 0.6488], ["O", 0.2125, 0.1483, 0.3094], ["O", 0.8278, 0.6803, 0.6208], ["O", 0.0883, 0.5924, 0.5363], ["O", 0.9546, 0.9215, 0.3563], ["O", 0.6934, 0.1794, 0.7024], ["Mg", 0.1857, 0.4979, 0.5374], ["Hf", 0.5429, 0.212, 0.3983], ["O", 0.4849, 0.1381, 0.4721], ["O", 0.3155, 0.6596, 0.4919], ["O", 0.0814, 0.1678, 0.3997], ["Hf", 0.5728, 0.2108, 0.5381], ["O", 0.8837, 0.8623, 0.6892], ["Mg", 0.7657, 0.8224, 0.3661], ["O", 0.7457, 0.2878, 0.5101], ["O", 0.0545, 0.79, 0.5826], ["Hf", 0.7159, 0.7374, 0.6502], ["Hf", 0.6248, 0.9537, 0.7315], ["Hf", 0.3087, 0.7433, 0.7719], ["O", 0.003, 0.3537, 0.5139], ["O", 0.1374, 0.4124, 0.7249], ["O", 0.5323, 0.9323, 0.6573], ["O", 0.3987, 0.6657, 0.3731], ["O", 0.3963, 0.711, 0.2402], ["Mg", 0.2967, 0.7976, 0.2668], ["Hf", 0.0864, 0.5733, 0.3596], ["Hf", 0.2162, 0.3756, 0.658], ["O", 0.6851, 0.0613, 0.7953], ["O", 0.1401, 0.5858, 0.7945], ["Hf", 0.2565, 0.1102, 0.6604], ["O", 0.0939, 0.0247, 0.613], ["O", 0.6764, 0.6309, 0.7136], ["O", 0.1991, 0.8825, 0.293], ["O", 0.1741, 0.9536, 0.7006], ["O", 0.2454, 0.3306, 0.8036], ["Hf", 0.0382, 0.0032, 0.4317], ["O", 0.1559, 0.9533, 0.398], ["H", 0.4856, 0.768, 0.2375], ["H", 0.2496, 0.3731, 0.2611], ["H", 0.7461, 0.9316, 0.2275], ["H", 0.6622, 0.7694, 0.2752], ["H", 0.0475, 0.6585, 0.9093], ["H", 0.454, 0.1956, 0.8003], ["H", 0.1416, 0.8099, 0.8094], ["H", 0.8684, 0.0442, 0.7977]]}, "definitions": "The barrier for holes is the channel's valence edge less the insulator's, and that for electrons is the insulator's conduction edge less the channel's. By our own rule, the glass's valence edge passes over one filled level for every 20 anions, which in oxides usually puts it 0.2 to 0.7 eV under the highest, and with nitrogen can put it further. Its conduction edge passes over up to as many empty levels that are spread over fewer than ten atoms.", "run_times": ["r²SCAN and HSE06 on the channel in our DFT code, 2 runs (3 to 12 atoms): 17 to 235 s each on 16 vCPUs (AMD EPYC, Intel Xeon).", "melt, quench and vibrations of the glass with PET-MAD, 6 runs (104 atoms): 1,534 to 2,556 s each on 4 vCPUs (AMD EPYC).", "r²SCAN relaxation of the glass in our DFT code, 6 runs (104 atoms): 89 to 651 s each on 16 vCPUs (AMD EPYC, Intel Xeon).", "levels of the glass in our DFT code, once with HSE06 and twice with dielectric-dependent PBE0, 6 runs (104 atoms): 507 to 1,567 s each on 16 vCPUs (AMD EPYC, Intel Xeon).", "melt and quench of the film with PET-MAD, 16 runs (160 atoms): 1,097 to 3,594 s each on 4 vCPUs (AMD EPYC, Intel Xeon).", "relaxation of the sheet on the film with PET-MAD and D3, 16 runs (196 atoms): 483 to 743 s each on 4 vCPUs (AMD EPYC).", "r²SCAN+rVV10 relaxation of the stack in our DFT code, 16 runs (196 atoms): 129 to 332 s each on 16 vCPUs (AMD EPYC, Intel Xeon)."]}